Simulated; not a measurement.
{"material": "amorphous Ti₆₄Zr₃₆ oxide", "family": "amorphous high-κ oxides", "design": {"base": "Zr", "second": "Ti", "second_percent": 64, "third": null, "third_percent": 0, "fourth": null, "fourth_percent": 0, "nitrogen": 0}, "nominal_atomic_percent": {"O": 66.67, "Ti": 21.33, "Zr": 12.0}, "method": "One cell of this glass, which learned potentials quenched from the melt and DFT then relaxed. One cell's values scatter about the glass's. Springs kept the hot anions from pairing. So fast a quench leaves more disorder than a real glass has, and the composition may really crystallise or unmix. VASP then calculated the cells in r²SCAN+rVV10 at one k-point, without spin. A cell counts as relaxed if no force is over 0.15 eV/Å. A learned potential proposes how the ions follow a strain or a field, and directions in which it slides are pinned. That can leave one cell's modulus a fifth too high. The moduli are Voigt's averages, an upper bound. Neighbours are counted within 1.32 times the cation's usual distance to its three nearest anions, and their means are over the cations. The mean bond length averages each kind of bond's median. The formation energy is from the elements' crystals and molecules, whose runs had their own cutoff and k-meshes, with no correction. The electrons' responses are plain r²SCAN's. The spectrum is of independent electrons on a finer mesh, with the empty bands raised by HSE06's shift. Tauc's line is fitted where α is 30,000 to 200,000 per cm, and no gap is given where it ends well below the cells' lowest transitions. The index is at 633 nm, from ε∞ in a finite field, with that spectrum's dispersion.", "check_against_measurements": {"summary": "Against measurements on dense films and bulk glasses of oxides and oxynitrides, this method's mean error, and its root-mean-square error in a change, were: density 1% low and 5% (45 cases); Young's modulus 18% low and 21% (29 cases); index 1% high and 3% (34 cases); dielectric constant κ 3% low and 37% (76 cases); Tauc gap 13% low and 23% (31 cases, and 1 with no value). Over amorphous materials of all sorts, they were 1% high and 2% for 50 bond lengths, and 1% high and 13% for 53 coordination numbers. No formation energy or thermal conductivity was compared.", "properties": {"density": {"bar": "met", "least_change_taken_as_resolved": "12%"}, "Young's modulus": {"bar": "missed, with an error in a change of 21% (23% among films), against a bar of 11% and 64% for predicting no change", "least_change_taken_as_resolved": "26%"}, "refractive index": {"bar": "missed, with an error in a change of 4.1% among films, against a bar of 3.5% and 19% for predicting no change", "least_change_taken_as_resolved": "7%"}, "dielectric constant κ": {"bar": "missed, with an error in a change of 37% (45% among films), against a bar of 15% and 90% for predicting no change", "least_change_taken_as_resolved": "57%"}, "Tauc gap": {"bar": "missed, with an error in a change of 23%, against a bar of 9% and 39% for predicting no change", "least_change_taken_as_resolved": "26%"}, "mean bond length": {"bar": "missed, with an error in a change of 2.7% among films, against a bar of 2% and 22% for predicting no change", "least_change_taken_as_resolved": "4%"}, "mean coordination number": {"bar": "missed, with an error in a change of 13% (15% among films), against a bar of 10% and 69% for predicting no change", "least_change_taken_as_resolved": "17%"}}}, "known_limit": "In the comparison with measurements, five of nine films with much La or Zr had a calculated κ of 1.6 to 1.8 times the measured one, though two of LaLuO₃ had a third too little. So a rise in κ that comes from adding either may not be real.", "atoms_in_the_cell": {"O": 66, "Ti": 21, "Zr": 12}, "density_g_per_cm3": 4.495, "youngs_modulus_gpa": 129.303, "mean_coordination": 6.0, "mean_bond_length_angstrom": 2.009, "formation_energy_ev_per_atom": -3.425, "static_dielectric_constant": 31.309, "refractive_index": 2.336, "tauc_gap_ev": 4.093, "bulk_modulus_gpa": 123.257, "shear_modulus_gpa": 48.788, "electronic_dielectric_constant": 5.171, "hse06_gap_between_levels_at_gamma_ev": 4.115, "failures": [], "structure_from_the_learned_potential": {"cubic_cell_side_angstrom": 10.536, "positions_angstrom": {"O": [[2.262, 6.515, 1.735], [9.454, 5.567, 4.671], [5.032, 4.971, 7.625], [9.88, 2.512, 5.242], [6.184, 9.057, 0.871], [5.151, 6.415, 1.199], [4.267, 3.707, 5.033], [5.854, 2.145, 9.827], [0.82, 8.793, 5.955], [7.231, 6.041, 6.407], [2.809, 8.529, 3.435], [3.095, 8.207, 0.169], [5.658, 9.076, 3.619], [0.381, 3.525, 3.27], [5.366, 0.909, 2.671], [1.276, 9.504, 9.302], [8.654, 2.813, 9.498], [2.722, 0.355, 7.885], [1.469, 6.392, 4.784], [9.412, 4.391, 7.371], [10.212, 5.87, 1.693], [4.826, 6.982, 9.264], [6.23, 8.926, 6.417], [7.607, 7.148, 3.158], [7.313, 5.298, 9.15], [10.217, 6.69, 7.181], [10.465, 3.44, 0.739], [0.371, 8.684, 1.186], [5.919, 5.724, 4.259], [1.936, 3.309, 5.722], [8.293, 4.207, 2.474], [3.453, 2.861, 8.328], [10.275, 8.109, 3.692], [9.537, 9.423, 8.328], [6.775, 3.156, 7.524], [10.292, 1.539, 8.019], [8.352, 9.723, 3.0], [1.498, 0.973, 5.932], [6.692, 3.98, 0.585], [2.262, 4.514, 0.564], [9.84, 5.793, 9.507], [2.295, 6.278, 9.201], [3.472, 8.238, 7.383], [9.069, 0.031, 6.05], [4.359, 4.53, 10.008], [7.049, 0.131, 8.088], [4.684, 1.362, 6.486], [7.228, 1.081, 1.184], [4.565, 10.1, 9.4], [7.66, 3.422, 5.164], [8.573, 8.613, 0.21], [2.68, 4.501, 3.237], [3.907, 2.511, 1.19], [7.792, 6.343, 0.879], [2.851, 1.639, 3.688], [3.719, 9.819, 5.39], [2.162, 5.425, 7.039], [3.95, 6.41, 5.728], [1.111, 3.685, 8.988], [0.232, 0.429, 3.724], [1.877, 1.503, 10.207], [2.896, 10.199, 1.484], [9.674, 0.631, 10.492], [5.6, 3.551, 2.771], [8.559, 8.182, 5.567], [7.646, 7.757, 8.397]], "Ti": [[9.148, 3.916, 4.058], [3.836, 3.14, 3.224], [0.95, 1.986, 4.491], [3.73, 6.415, 7.812], [8.452, 6.099, 7.815], [2.663, 4.94, 5.268], [5.783, 2.377, 1.238], [2.937, 10.117, 10.082], [8.026, 9.336, 7.154], [0.793, 5.411, 8.417], [5.937, 3.996, 9.083], [3.487, 6.205, 0.25], [10.303, 7.01, 5.32], [0.197, 2.231, 9.812], [1.071, 4.729, 1.948], [3.029, 1.962, 6.821], [2.108, 8.347, 1.711], [10.095, 9.446, 10.154], [9.607, 9.765, 4.37], [6.632, 10.012, 2.303], [2.989, 3.132, 10.075]], "Zr": [[6.569, 7.478, 10.19], [9.178, 7.635, 1.957], [6.009, 4.38, 5.904], [6.504, 5.417, 2.34], [7.648, 1.097, 9.776], [6.665, 7.544, 4.891], [8.787, 4.566, 0.293], [2.69, 8.072, 5.443], [4.737, 10.073, 7.33], [0.721, 10.309, 7.395], [3.827, 10.345, 3.422], [8.751, 2.662, 6.973]]}}, "structure_relaxed_by_dft": {"cubic_cell_side_angstrom": 10.525, "positions_angstrom": {"O": [[2.259, 6.521, 1.743], [9.415, 5.538, 4.683], [5.02, 4.964, 7.603], [9.89, 2.511, 5.249], [6.176, 9.049, 0.884], [5.126, 6.402, 1.218], [4.256, 3.722, 5.018], [5.877, 2.117, 9.839], [0.783, 8.806, 5.936], [7.228, 6.024, 6.396], [2.76, 8.539, 3.446], [3.088, 8.194, 0.156], [5.643, 9.081, 3.627], [0.375, 3.526, 3.271], [5.349, 0.913, 2.667], [1.283, 9.493, 9.274], [8.642, 2.782, 9.497], [2.74, 0.356, 7.873], [1.445, 6.392, 4.769], [9.362, 4.358, 7.365], [10.201, 5.883, 1.69], [4.821, 6.967, 9.262], [6.209, 8.903, 6.413], [7.584, 7.141, 3.149], [7.302, 5.294, 9.132], [10.21, 6.679, 7.168], [10.457, 3.441, 0.733], [0.369, 8.662, 1.177], [5.91, 5.706, 4.261], [1.936, 3.318, 5.721], [8.291, 4.216, 2.46], [3.514, 2.848, 8.33], [10.233, 8.099, 3.691], [9.518, 9.451, 8.321], [6.762, 3.149, 7.525], [10.297, 1.55, 8.011], [8.343, 9.722, 3.009], [1.512, 0.985, 5.925], [6.68, 3.981, 0.577], [2.268, 4.515, 0.583], [9.834, 5.768, 9.484], [2.297, 6.254, 9.193], [3.458, 8.228, 7.388], [9.026, 0.059, 6.043], [4.358, 4.523, 10.0], [7.027, 0.143, 8.069], [4.674, 1.381, 6.448], [7.247, 1.083, 1.217], [4.59, 10.055, 9.385], [7.645, 3.366, 5.144], [8.558, 8.64, 0.2], [2.682, 4.506, 3.235], [3.909, 2.523, 1.197], [7.783, 6.354, 0.86], [2.846, 1.646, 3.69], [3.703, 9.808, 5.397], [2.15, 5.452, 7.012], [3.939, 6.416, 5.707], [1.157, 3.678, 8.973], [0.235, 0.427, 3.725], [1.887, 1.51, 10.197], [2.916, 10.188, 1.478], [9.704, 0.634, 10.488], [5.61, 3.541, 2.772], [8.54, 8.183, 5.574], [7.652, 7.75, 8.379]], "Ti": [[9.127, 3.89, 4.051], [3.841, 3.135, 3.207], [0.952, 1.985, 4.472], [3.729, 6.408, 7.8], [8.457, 6.061, 7.793], [2.662, 4.941, 5.246], [5.786, 2.364, 1.246], [2.956, 10.085, 10.066], [8.002, 9.323, 7.15], [0.808, 5.406, 8.406], [5.936, 3.977, 9.073], [3.493, 6.195, 0.259], [10.272, 6.993, 5.303], [0.199, 2.235, 9.817], [1.074, 4.748, 1.951], [3.03, 1.978, 6.818], [2.104, 8.35, 1.707], [10.103, 9.434, 10.131], [9.594, 9.762, 4.387], [6.625, 10.014, 2.311], [2.984, 3.139, 10.057]], "Zr": [[6.568, 7.49, 10.156], [9.151, 7.642, 1.948], [6.008, 4.36, 5.892], [6.496, 5.42, 2.336], [7.665, 1.051, 9.797], [6.64, 7.528, 4.885], [8.762, 4.56, 0.292], [2.665, 8.068, 5.451], [4.737, 10.072, 7.311], [0.724, 10.315, 7.385], [3.817, 10.33, 3.431], [8.727, 2.605, 6.962]]}}, "run_times": ["melt and quench on the learned potential PET-MAD-S 1.6 (with VASP's single points, to correct its pressure), 6 runs (99 to 102 atoms): 3,569 to 9,326 s each on 4 vCPUs (AMD EPYC, Intel Xeon).", "r²SCAN+rVV10 relaxation in VASP, 6 runs (99 to 102 atoms): 279 to 14,910 s each on 16 vCPUs (AMD EPYC, Intel Xeon).", "r²SCAN response to a field in VASP, 4 runs (99 to 102 atoms): 1,264 to 2,320 s each on 16 vCPUs (AMD EPYC, Intel Xeon).", "r²SCAN+rVV10 force constants in VASP, 4 runs (99 to 102 atoms): 952 to 2,000 s each on 16 vCPUs (AMD EPYC).", "r²SCAN+rVV10 elastic constants in VASP, 5 runs (99 to 102 atoms): 816 to 3,364 s each on 16 vCPUs (AMD EPYC, Intel Xeon).", "HSE06 levels in VASP, 4 runs (99 to 102 atoms): 198 to 463 s each on 16 vCPUs (AMD EPYC, Intel Xeon).", "r²SCAN optical spectrum in VASP, 4 runs (99 to 102 atoms): 830 to 1,517 s each on 16 vCPUs (AMD EPYC, Intel Xeon)."]}